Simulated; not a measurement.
{"formula": "AgAu5Sb6", "space_group": "C2/m", "property": "orbital make-up of the electronic states", "method": {"name": "r²SCAN, with Löwdin's projections of the states", "program": "our DFT code", "known_error": "In our tests on 61 crystals, our DFT code and VASP agreed within 0.05 eV on a centre and 1 point on a share nine times in ten, but another choice of orbitals often changes a share by 10 to 60% of itself, and typically moves a centre by 0.1 eV, or by 0.3 for an early metal's d and 0.7 for a metal's p."}, "notes": ["Our DFT code projects the states on free atoms' orbitals, made orthogonal by Löwdin's method, and our own script averages over energy, so counts and shares are approximate.", "A shell's centre is the mean energy of the middle 80% of its filled states, over all its element's atoms, and its marks are the means around their 10% and 90% points. Its count includes its share of the bonds, so a formally empty shell has one too.", "Energies are from the Fermi level, and states are counted down to −12 eV, or −17 for Sb 5s and Sb 5p. A shell may have gaps between its marks, so its centre is a mean and needn't be a level. Weight in a distant band can pull a mark far out, and the centre too.", "Densities of states are of both spins, and are converged to about 5%, except beside narrow peaks and in dips. Those at the Fermi level are averaged over about 0.1 eV, so beside a steep edge they take in its tail.", "The rest of the states lies in shells that aren't named, such as most elements' outer s, or in no orbital, as between the atoms. Most metals' empty p shells aren't projected on, so their neighbours' counts and shares take in part of that weight.", "These states are calculated without spin–orbit coupling, which would split Au 5d and Sb 5p."], "structure": {"cell": {"a": 7.041, "b": 12.097, "c": 6.967, "beta": 109.52}, "sites": [["Ag", "2a", 0, 0, 0], ["Au", "2d", 0, 0.5, 0.5], ["Au", "4g", 0, 0.3336, 0], ["Au", "4h", 0, 0.1673, 0.5], ["Sb", "4i", 0.2528, 0, 0.7369], ["Sb", "8j", 0.2441, 0.3305, 0.7473]], "relaxed_in": "r²SCAN", "starting_structure": "a calculated one from the Alexandria database"}, "values": {"filled_shells": {"Ag 4d": {"electrons_per_atom": 9.8, "centre_eV": -4.92, "lower_mark_eV": -5.7, "upper_mark_eV": -3.9}, "Au 5d": {"electrons_per_atom": 9.6, "centre_eV": -4.92, "lower_mark_eV": -6.0, "upper_mark_eV": -3.5}, "Sb 5s": {"electrons_per_atom": 1.9, "centre_eV": -9.3, "lower_mark_eV": -11.1, "upper_mark_eV": -2.8}, "Sb 5p": {"electrons_per_atom": 3.4, "centre_eV": -3.36, "lower_mark_eV": -6.3, "upper_mark_eV": -0.5}}, "states_at_the_fermi_level_per_eV_per_atom": 0.47, "mean_states_per_eV_per_atom_in_ranges_from_the_fermi_level": {"−1.5 to 0 eV": 0.47, "−0.3 to 0 eV": 0.44, "0 to 0.3 eV": 0.47, "0 to 1.5 eV": 0.45}, "shares_at_the_fermi_level_percent": {"Sb 5p": 71, "Au 5d": 11, "Sb 5s": 4, "Ag 4d": 1, "the rest": 12}, "states_at_the_fermi_level_per_eV_per_atom_of_its_element": {"Ag 4d": 0.079, "Au 5d": 0.13, "Sb 5s": 0.035, "Sb 5p": 0.67}}, "ground_state": {"method": "r²SCAN", "program": "our DFT code", "energy_above_hull_meV_per_atom": 80, "magnetic_order": "none"}, "notes_on_the_results": {"notes": ["Within 1.5 eV of the Fermi level the density of states, per eV and atom and averaged over about 0.1 eV, is highest (0.51) at the lower end of that range. Within 1.5 eV of the Fermi level it is lowest (0.36) at +1.40 eV."]}, "run_times": {"this_property": ["Our DFT code, r²SCAN single point with density of states (12 atoms, 6×6×6 k-mesh, 1,440-point k-mesh for the density of states): 2.0 min on 16 vCPUs (Intel Xeon)."]}}